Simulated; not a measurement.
{"material": "amorphous B₃₉H₃₅N₂₆ at 1.960 g/cm³", "nominal_atomic_percent": {"B": 39.0, "H": 35.0, "N": 26.0}, "how_its_cells_were_made": "Learned potentials (NEPs) cooled 6 melts of about 133 atoms (starting temperature 3400 to 3900 K) at 7.4 to 31 K/ps, at the stated density. Of several coolings of each, the amorphous one of lowest energy was annealed by the learned potential PET-MAD. The amorphous ones were 6 from NEP89. VASP, in r²SCAN+rVV10 without spin, then relaxed each glass's atoms at 0 K. Springs hindered gas molecules from forming while it was hot. The density is an input. So fast a quench leaves far more dangling bonds than a real film has, and the composition may really crystallise or unmix.", "cell": "Number 3 of 6. One cell's values scatter about the glass's.", "atoms_in_the_cell": {"B": 52, "H": 47, "N": 35}, "structure": {"method": "A learned potential's quench, last relaxed in r²SCAN+rVV10 by our DFT code.", "cubic_cell_side_angstrom": 9.767, "positions_angstrom": {"B": [[7.3, 9.76, 1.68], [3.69, 5.37, 1.11], [1.32, 0.91, 8.32], [9.52, 9.22, 0.09], [6.61, 8.27, 7.23], [3.47, 6.24, 2.64], [9.17, 4.8, 2.41], [1.28, 6.7, 7.01], [8.12, 6.83, 3.12], [6.79, 3.23, 3.81], [8.65, 5.38, 5.0], [4.61, 4.05, 8.0], [2.45, 5.04, 3.41], [2.56, 6.73, 1.21], [8.49, 6.88, 6.79], [4.85, 8.4, 8.9], [5.54, 4.11, 2.84], [7.44, 9.17, 4.04], [1.74, 6.49, 2.78], [9.2, 0.76, 4.87], [6.89, 5.31, 1.62], [6.36, 6.68, 5.43], [0.04, 4.87, 6.17], [9.59, 9.06, 2.75], [5.58, 3.2, 5.99], [0.94, 2.42, 6.28], [2.42, 8.6, 7.93], [2.58, 3.91, 1.79], [1.13, 4.9, 2.18], [8.06, 2.69, 5.96], [3.63, 6.45, 7.75], [8.11, 3.45, 0.42], [1.81, 2.38, 1.61], [6.92, 3.1, 8.09], [5.38, 4.69, 1.18], [2.01, 5.11, 0.53], [7.01, 9.65, 9.1], [3.11, 2.47, 4.88], [3.95, 4.59, 2.64], [3.97, 3.62, 5.68], [0.63, 2.01, 0.52], [5.28, 0.33, 3.08], [2.12, 4.46, 7.42], [5.08, 5.95, 9.74], [2.92, 0.7, 6.46], [0.94, 6.24, 1.25], [8.38, 8.96, 8.67], [9.17, 2.36, 8.24], [5.16, 0.73, 0.76], [5.5, 3.36, 0.22], [1.2, 3.35, 2.82], [4.35, 8.2, 6.28]], "H": [[1.34, 7.19, 3.65], [2.41, 1.37, 1.95], [1.16, 3.17, 3.98], [1.28, 0.04, 4.18], [6.39, 7.59, 0.3], [9.1, 7.95, 4.5], [0.38, 8.28, 0.38], [2.2, 4.91, 4.54], [0.67, 8.69, 6.65], [4.93, 1.02, 2.03], [1.82, 8.22, 8.88], [9.46, 2.77, 4.48], [3.78, 8.81, 0.88], [9.71, 6.63, 0.77], [5.74, 2.84, 3.02], [9.21, 9.76, 5.79], [4.1, 4.77, 5.35], [6.95, 9.08, 5.1], [3.93, 8.31, 2.94], [6.34, 4.58, 3.72], [5.74, 6.22, 4.52], [7.98, 0.45, 8.28], [2.04, 8.19, 5.82], [7.77, 2.98, 3.18], [4.5, 1.86, 8.99], [3.41, 0.13, 9.47], [0.73, 8.47, 2.3], [8.97, 0.94, 1.6], [5.41, 0.17, 7.57], [1.67, 0.24, 0.48], [0.59, 4.72, 8.84], [3.18, 0.05, 2.85], [4.77, 0.45, 5.42], [5.25, 1.22, 3.87], [4.49, 3.8, 9.2], [3.68, 7.53, 5.51], [5.59, 5.91, 7.71], [3.17, 2.67, 7.44], [3.35, 2.05, 3.78], [6.41, 7.36, 2.07], [3.76, 9.26, 4.29], [2.71, 7.73, 0.62], [8.07, 0.67, 4.29], [4.33, 6.89, 3.14], [0.74, 1.17, 3.2], [3.71, 2.26, 0.6], [1.51, 3.46, 9.25]], "N": [[8.14, 4.49, 1.44], [4.18, 9.43, 0.19], [4.77, 5.57, 8.21], [2.19, 1.68, 5.72], [6.87, 3.21, 9.49], [1.52, 8.13, 6.69], [2.44, 5.92, 7.26], [6.57, 0.47, 0.58], [0.42, 0.36, 3.75], [8.58, 8.18, 3.66], [3.81, 7.91, 7.82], [5.92, 9.25, 8.14], [7.99, 8.01, 7.5], [5.48, 7.34, 9.72], [8.1, 2.79, 7.38], [8.77, 5.6, 3.58], [7.7, 6.27, 5.72], [9.33, 2.21, 5.32], [1.56, 4.44, 8.98], [2.49, 0.32, 7.8], [6.81, 2.92, 5.22], [4.11, 9.73, 6.02], [0.56, 1.83, 7.62], [3.38, 3.65, 7.26], [9.21, 2.62, 9.68], [9.76, 6.16, 6.94], [0.88, 0.61, 9.73], [5.74, 3.33, 7.39], [4.65, 2.05, 0.22], [3.95, 9.28, 3.27], [1.04, 3.95, 6.48], [6.6, 9.47, 2.89], [7.12, 6.65, 2.17], [5.77, 7.66, 6.27], [8.79, 9.7, 1.59]]}}, "density": {"method": "It's an input.", "g_per_cm3": 1.96}, "pressure": {"method": "The static pressure at that density, in r²SCAN+rVV10 by our DFT code.", "known_error": "It was within 1.5 GPa of VASP's in 19 films. It depends on the quench, and isn't a prediction of a deposited film's stress.", "gpa": 6.5}, "thermal_conductivity": {"method": "Calculated by the harmonic theory of Allen and Feldman, in r²SCAN+rVV10 without spin, by our plane-wave PAW DFT code. That relaxed the cell's atoms again at its volume, to 0.003 eV/Å, and found its force constants by perturbation theory, at 500 eV and the k-point (¼, ¼, ¼). They were interpolated to 4×4×4 wavevectors, with the long-ranged forces of the Born charges. A mode's diffusivity sums its couplings to the others by the heat flux, and we gave that sum's delta function a Gaussian's standard deviation of 2.2 meV, which is four spacings of the lower half of the modes. The modes have Bose–Einstein statistics, and the structure is frozen at every temperature. Anharmonicity, the long free paths of sound waves, any electrons' heat and a film's interfaces are left out.", "known_error": "It failed its check, and can read far too low. For 17 films of silicon nitride, silicon and carbon at room temperature, it gave a median 0.7 of the measured value, and 0.4 to 1.0 for eight in ten. It told them apart no better than one constant does. Hydrogenated silicon came out at a third of the measured value, and a bulk diamond-like carbon at under a tenth. Three carbon films read 0.8 to 1.5 at room temperature, and 0.4 to 0.9 at 100 K.", "cautions": ["Some of these results are doubtful; see the notes after them."], "at_300_k_w_per_m_k": 1.01, "along_x_y_and_z_at_300_k_w_per_m_k": [1.2, 0.948, 0.887], "by_temperature_w_per_m_k": {"100 K": 0.347, "150 K": 0.549, "200 K": 0.728, "250 K": 0.881, "300 K": 1.01, "400 K": 1.21, "500 K": 1.34, "600 K": 1.44}, "notes_on_the_results": {"cautions": ["In this cell, halving or doubling the Gaussian changes the value at 100 K by 13%."]}}, "dielectric_response": {"method": "Perturbation theory in r²SCAN+rVV10 by our DFT code, on a shifted 2×2×2 mesh, with the ions' part from the harmonic modes at Γ. One soft mode can dominate that part in a cell.", "known_error": "These weren't checked against measurements, and defect levels in a quenched cell's gap can inflate them. In 16 cells the electronic constant was a median 7% above that of a method in VASP, and the static one 11%.", "electronic_dielectric_constant": 4.56, "static_dielectric_constant": 6.75, "mean_born_charges_e": {"B": 1.22, "H": 0.03, "N": -1.85}}, "run_times": ["r²SCAN+rVV10 relaxation, perturbation theory with a field and Allen–Feldman sums in our DFT code (134 atoms): 684 s on 16 vCPUs (AMD EPYC)."]}